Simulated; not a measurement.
{"material": "amorphous SiO₂/largely crystalline HfO₂ with an oxide layer of 75% Mg and 25% Pr", "family": "dipole layers between amorphous silica and largely crystalline hafnia", "design": {"dopant": "Mg", "codopant": "Pr", "share": 25}, "added_cations_1e14_per_cm2": {"Mg": 5.44, "Pr": 1.81}, "method": "Learned potentials made this structure. NEP89 quenched the two films, and PET-MAD relaxed them, and then, with every mass set to 25 u, melted the middle of the stack at 5000 K, held it at 3200 K for 4.5 ps, cooled it to 1400 K in 9 ps and then to 100 K, and relaxed it. r²SCAN in our DFT code at 500 eV (PAW, Γ point, dipole correction) then relaxed it for up to 12 steps, towards 0.12 eV/Å. Atoms tagged 0 stayed where the potentials put them, and those tagged 2 moved as one body. The undoped stacks' and crystalline oxides' values were calculated beforehand in our DFT code, with the same PAW files. A threshold shift is the vacuum step of a blank, which is the same stack with a layer of HfO₂, less this stack's. The learned potential is poor for open 4f shells, so it melted La in place of Pr, and only the DFT relaxation tells the two apart. There Pr is trivalent, with its 4f electrons held in the core, so their levels are left out of the gap.", "check_against_measurements": "This method missed its check: for six elements, differences between mean shifts were 0.32 V off, where 0.25 was allowed and predicting no change gives 0.44. That supports a large change's direction, and not its size. The other quantities are unchecked. No measured shift was compared for Pr.", "limits": "There is no silicon channel, gate metal or fixed charge, and the layer was put at the interface by hand. The potentials have no explicit long-range electrostatics. PET-MAD's energies favour large dipoles more than r²SCAN's do, so it probably exaggerates differences between layers. The slab's free faces can set its gap. The melt's height is fixed by an assumed volume for each oxide, which the added thickness mostly repeats.", "note": "This is one small glass. Its step scatters from glass to glass by 0.6 to 1.2 V, depending on the layer, so only the mean of many is a prediction. A state's shares are as our DFT code divides it among the atoms, and another division would give other shares.", "caution": "Some of these results are doubtful; see the notes after them.", "zero_of_the_shifts": "The blank only adds HfO₂ to HfO₂, which should shift nothing, yet its vacuum step lies 0.26 ± 0.05 V from that of the stack with no layer, for an unknown cause. So the zero of these shifts is unsure by about that much, and those from the blank were mostly more negative than the measured ones.", "threshold_shift_of_all_cells_V": {"mean": -0.412, "standard_error": 0.072, "cells": 128, "mean_from_the_stack_with_no_layer": -0.147}, "r2SCAN": {"vacuum_step_hafnia_less_silica_eV": -1.688, "slab_gap_eV": 3.963, "highest_filled_state_shares": {"O": 0.95, "Si": 0.04, "Hf": 0.0, "Mg": 0.01, "Pr": 0.0}, "lowest_empty_state_shares": {"O": 0.44, "Si": 0.01, "Hf": 0.45, "Mg": 0.08, "Pr": 0.02}, "threshold_shift_V": 0.422, "largest_force_left_eV_per_angstrom": 0.111, "dopants": {"Mg": {"effective_coordination_number": 3.72, "oxygen_bond_angstrom": 1.988, "share_of_its_oxygens_on_Si": 0.7, "share_of_its_oxygens_on_Hf": 0.45}, "Pr": {"effective_coordination_number": 5.65, "oxygen_bond_angstrom": 2.423, "share_of_its_oxygens_on_Si": 0.83, "share_of_its_oxygens_on_Hf": 0.33}}, "Si_O_Si_bridges": 39, "oxygens_on_one_Si": 18, "O_O_bonds": 0}, "structure_from_the_learned_potentials": {"cell_angstrom": [10.5, 10.5, 28.0], "elements": "O O Si O O O O O O Si Si O Si Si Si O O O Si O O O Si O O O Si Si O O Si O O O Si O Si O O Si O O O O O Si O Si O Si Si O O Si Si Si O O O O O Si O O O O Si Si O O O O Hf O O Hf Hf O O Hf O O O Hf O O O O O O O O O Hf O O O Hf Hf O O Hf O Hf O O Hf O Hf O Hf O O O Hf O Hf Hf O O O O O Hf Hf O Hf Hf Hf Hf O O O O O O Hf O O O O Hf O O Mg O O Mg Pr Mg O Mg Mg O O O Pr O O Mg O", "tags": "01111011100000101111101111100001011011100010001001100011011011101101010121122121111122211211222211222111122221212111122222112112111111221122222211111111111111111", "positions_angstrom": [[4.499, 5.243, 7.955], [4.276, 3.977, 10.11], [6.524, 6.26, 11.191], [7.154, 9.033, 13.557], [2.806, 9.081, 15.327], [5.368, 9.921, 7.785], [10.07, 3.872, 12.44], [9.365, 7.714, 10.231], [8.027, 5.586, 11.001], [0.792, 3.009, 8.606], [7.914, 2.068, 6.331], [8.447, 5.785, 8.465], [2.76, 0.124, 5.591], [0.438, 2.083, 5.821], [9.16, 6.143, 9.916], [2.792, 8.955, 5.178], [1.711, 8.149, 11.089], [10.018, 9.114, 12.626], [9.82, 10.082, 13.96], [6.496, 7.867, 11.539], [0.33, 9.933, 10.143], [0.823, 3.657, 5.436], [4.03, 10.122, 15.562], [6.114, 1.269, 9.737], [8.217, 9.856, 11.043], [2.292, 0.142, 11.764], [3.128, 2.964, 10.615], [3.788, 9.513, 7.979], [1.086, 4.467, 7.887], [6.609, 2.054, 5.326], [2.963, 7.455, 6.008], [3.599, 7.504, 12.818], [4.731, 3.863, 5.701], [6.818, 2.66, 11.884], [4.383, 5.46, 9.53], [4.02, 1.155, 5.173], [2.585, 6.954, 11.7], [8.774, 0.848, 13.917], [5.514, 9.451, 15.513], [8.201, 5.135, 7.008], [9.337, 1.757, 5.578], [6.716, 5.608, 6.439], [1.474, 5.952, 12.452], [8.079, 3.522, 7.035], [2.84, 0.066, 7.21], [6.01, 0.874, 8.201], [5.814, 6.163, 9.771], [5.057, 2.26, 5.859], [9.622, 5.495, 6.237], [0.745, 4.693, 11.673], [5.742, 1.561, 11.286], [3.342, 8.028, 7.486], [1.396, 0.926, 5.131], [5.08, 5.308, 6.426], [1.94, 9.689, 10.568], [8.209, 5.437, 15.543], [7.493, 1.018, 7.522], [2.204, 2.523, 9.368], [5.722, 5.51, 12.35], [1.676, 6.366, 6.025], [3.243, 6.274, 10.354], [6.987, 9.387, 12.0], [10.028, 2.954, 9.594], [4.261, 6.503, 5.628], [3.192, 9.653, 9.496], [0.746, 0.299, 14.233], [0.707, 5.04, 6.375], [9.698, 9.132, 10.995], [0.707, 1.94, 7.403], [2.023, 3.652, 11.611], [5.08, 1.998, 7.472], [4.079, 7.77, 17.278], [9.214, 4.614, 21.33], [5.71, 10.186, 19.189], [9.174, 10.097, 19.098], [3.962, 2.027, 22.436], [7.462, 2.028, 22.438], [3.767, 0.812, 14.536], [5.711, 5.976, 22.811], [2.233, 8.863, 17.505], [2.276, 10.143, 19.18], [5.794, 4.899, 19.065], [9.203, 6.665, 15.608], [9.278, 8.849, 17.28], [0.458, 8.75, 21.054], [9.215, 3.172, 22.86], [3.962, 8.75, 21.051], [7.097, 5.58, 14.426], [9.115, 4.054, 15.459], [3.966, 6.028, 20.852], [7.48, 5.12, 17.041], [2.07, 3.587, 15.32], [7.456, 8.748, 21.053], [9.207, 9.862, 21.337], [7.46, 6.03, 20.852], [9.208, 0.728, 22.81], [5.757, 7.429, 19.115], [0.539, 6.315, 18.777], [5.71, 9.866, 21.34], [7.467, 3.499, 21.044], [2.211, 3.169, 22.854], [0.429, 0.984, 18.723], [7.48, 10.3, 17.124], [5.663, 3.624, 17.26], [9.174, 4.889, 19.166], [0.463, 6.03, 20.851], [5.715, 4.616, 21.329], [5.711, 0.731, 22.817], [0.459, 7.273, 22.44], [2.15, 2.191, 18.89], [3.961, 7.274, 22.44], [9.229, 2.137, 19.044], [9.206, 8.418, 22.865], [7.504, 2.562, 17.244], [9.228, 3.585, 17.585], [2.212, 4.896, 19.18], [7.469, 6.346, 18.754], [0.461, 2.026, 22.434], [2.21, 5.974, 22.807], [3.965, 3.498, 21.042], [2.21, 0.727, 22.807], [0.458, 0.779, 20.851], [5.662, 2.189, 18.841], [7.469, 1.077, 18.719], [7.457, 7.274, 22.441], [3.926, 4.963, 17.212], [2.193, 3.67, 17.405], [2.21, 9.861, 21.335], [5.781, 8.888, 17.653], [4.012, 6.275, 18.74], [2.242, 7.435, 18.993], [0.516, 4.99, 17.222], [0.527, 10.089, 17.293], [3.9, 2.449, 17.074], [3.968, 0.779, 20.853], [2.21, 8.417, 22.863], [3.912, 1.166, 18.786], [0.335, 2.399, 17.086], [7.458, 0.78, 20.854], [0.463, 3.499, 21.04], [5.708, 8.42, 22.869], [2.214, 4.613, 21.329], [9.211, 5.976, 22.809], [5.713, 3.174, 22.855], [3.788, 2.672, 15.054], [9.278, 9.3, 15.288], [5.87, 0.07, 11.961], [8.734, 3.162, 11.026], [0.147, 2.543, 14.422], [7.426, 10.264, 15.065], [5.541, 3.448, 15.186], [6.363, 3.988, 13.455], [2.391, 10.114, 13.539], [0.704, 7.603, 17.002], [0.048, 5.413, 10.356], [7.38, 7.784, 17.213], [5.51, 7.327, 14.01], [3.921, 10.358, 17.197], [4.167, 1.99, 11.454], [0.502, 6.196, 15.665], [9.301, 7.397, 18.799]]}, "structure_after_r2SCAN": {"cell_angstrom": [10.5, 10.5, 28.0], "elements": "O O Si O O O O O O Si Si O Si Si Si O O O Si O O O Si O O O Si Si O O Si O O O Si O Si O O Si O O O O O Si O Si O Si Si O O Si Si Si O O O O O Si O O O O Si Si O O O O Hf O O Hf Hf O O Hf O O O Hf O O O O O O O O O Hf O O O Hf Hf O O Hf O Hf O O Hf O Hf O Hf O O O Hf O Hf Hf O O O O O Hf Hf O Hf Hf Hf Hf O O O O O O Hf O O O O Hf O O Mg O O Mg Pr Mg O Mg Mg O O O Pr O O Mg O", "tags": "01111011100000101111101111100001011011100010001001100011011011101101010121122121111122211211222211222111122221212111122222112112111111221122222211111111111111111", "positions_angstrom": [[4.499, 5.243, 7.955], [4.319, 3.92, 10.082], [6.633, 6.198, 11.13], [7.388, 8.981, 13.419], [3.131, 8.929, 15.202], [5.368, 9.921, 7.785], [10.186, 3.868, 12.428], [9.46, 7.677, 10.141], [8.147, 5.54, 10.985], [0.792, 3.009, 8.606], [7.914, 2.068, 6.331], [8.447, 5.785, 8.465], [2.76, 0.124, 5.591], [0.438, 2.083, 5.821], [9.254, 6.103, 9.876], [2.792, 8.955, 5.178], [1.876, 8.174, 11.156], [10.16, 9.058, 12.486], [10.103, 9.987, 13.846], [6.592, 7.813, 11.453], [0.439, 9.867, 10.029], [0.823, 3.657, 5.436], [4.37, 9.949, 15.41], [6.122, 1.268, 9.726], [8.316, 9.826, 10.915], [2.327, 0.215, 11.703], [3.179, 2.917, 10.624], [3.788, 9.513, 7.979], [1.086, 4.467, 7.887], [6.609, 2.054, 5.326], [2.963, 7.455, 6.008], [3.766, 7.516, 12.835], [4.731, 3.863, 5.701], [6.937, 2.591, 11.851], [4.45, 5.408, 9.531], [4.02, 1.155, 5.173], [2.739, 6.954, 11.731], [9.093, 0.779, 13.834], [5.842, 9.26, 15.373], [8.201, 5.135, 7.008], [9.337, 1.757, 5.578], [6.716, 5.608, 6.439], [1.61, 5.949, 12.475], [8.079, 3.522, 7.035], [2.84, 0.066, 7.21], [6.01, 0.874, 8.201], [5.916, 6.053, 9.725], [5.057, 2.26, 5.859], [9.622, 5.495, 6.237], [0.852, 4.708, 11.671], [5.815, 1.522, 11.282], [3.342, 8.028, 7.486], [1.396, 0.926, 5.131], [5.08, 5.308, 6.426], [2.015, 9.695, 10.549], [8.575, 5.273, 15.333], [7.493, 1.018, 7.522], [2.205, 2.526, 9.391], [5.846, 5.45, 12.298], [1.676, 6.366, 6.025], [3.357, 6.251, 10.387], [7.109, 9.342, 11.888], [10.033, 2.964, 9.588], [4.261, 6.503, 5.628], [3.271, 9.654, 9.504], [1.048, 0.132, 14.148], [0.707, 5.04, 6.375], [9.792, 9.096, 10.881], [0.707, 1.94, 7.403], [2.116, 3.641, 11.645], [5.08, 1.998, 7.472], [4.458, 7.601, 17.102], [9.61, 4.455, 21.132], [6.088, 10.031, 19.017], [9.544, 9.943, 18.907], [4.358, 1.868, 22.238], [7.858, 1.869, 22.24], [4.137, 0.62, 14.362], [6.107, 5.817, 22.612], [2.598, 8.699, 17.339], [2.664, 9.99, 18.997], [6.181, 4.741, 18.869], [9.604, 6.469, 15.37], [9.659, 8.684, 17.105], [0.854, 8.591, 20.856], [9.611, 3.013, 22.662], [4.358, 8.591, 20.853], [7.392, 5.493, 14.293], [9.42, 3.848, 15.252], [4.362, 5.869, 20.654], [7.876, 4.97, 16.85], [2.458, 3.42, 15.115], [7.852, 8.59, 20.854], [9.602, 9.703, 21.139], [7.856, 5.871, 20.654], [9.603, 0.569, 22.612], [6.143, 7.266, 18.936], [0.921, 6.135, 18.564], [6.106, 9.707, 21.142], [7.862, 3.34, 20.846], [2.607, 3.01, 22.655], [0.805, 0.838, 18.521], [7.801, 10.154, 16.96], [6.03, 3.453, 17.098], [9.578, 4.723, 18.961], [0.858, 5.871, 20.652], [6.11, 4.457, 21.131], [6.106, 0.572, 22.618], [0.855, 7.114, 22.242], [2.514, 2.041, 18.696], [4.356, 7.115, 22.242], [9.614, 1.984, 18.843], [9.602, 8.259, 22.666], [7.868, 2.406, 17.075], [9.602, 3.419, 17.375], [2.59, 4.73, 18.975], [7.861, 6.188, 18.556], [0.856, 1.868, 22.236], [2.606, 5.815, 22.608], [4.36, 3.339, 20.844], [2.606, 0.568, 22.609], [0.854, 0.62, 20.653], [6.029, 2.036, 18.675], [7.837, 0.931, 18.537], [7.852, 7.115, 22.243], [4.3, 4.805, 17.02], [2.565, 3.501, 17.197], [2.606, 9.702, 21.137], [6.16, 8.725, 17.495], [4.393, 6.114, 18.545], [2.615, 7.268, 18.81], [0.903, 4.833, 16.984], [0.899, 9.925, 17.122], [4.271, 2.281, 16.894], [4.364, 0.62, 20.655], [2.606, 8.258, 22.665], [4.277, 1.016, 18.602], [0.709, 2.238, 16.87], [7.853, 0.621, 20.656], [0.858, 3.34, 20.842], [6.103, 8.262, 22.671], [2.61, 4.454, 21.131], [9.606, 5.817, 22.61], [6.109, 3.015, 22.657], [4.156, 2.485, 14.856], [9.556, 9.15, 15.133], [5.975, 0.01, 11.906], [8.819, 3.151, 11.054], [0.516, 2.419, 14.216], [7.737, 10.181, 14.937], [5.896, 3.276, 15.046], [6.594, 3.931, 13.351], [2.689, 9.948, 13.399], [1.07, 7.446, 16.81], [0.165, 5.419, 10.352], [7.767, 7.628, 17.04], [5.812, 7.246, 13.909], [4.291, 10.203, 17.033], [4.253, 1.985, 11.496], [0.922, 6.072, 15.418], [9.692, 7.228, 18.608]]}, "notes_on_the_results": {"known_limit": "Where our DFT code holds a lanthanide's 4f shell in the core, it uses pslibrary's PAW files with an added f projector. That projector was set by agreement with VASP, so a repeat in VASP isn't wholly independent. "}, "run_times": ["melt and quench of 2 cells with the learned potential PET-MAD, 64 runs (161 atoms): 2,188 to 4,863 s each on 4 vCPUs (AMD EPYC, Intel Xeon).", "r²SCAN relaxation in our DFT code, 128 runs (161 atoms): 121 to 919 s each on 16 vCPUs (AMD EPYC, Intel Xeon).", "HSE06 single point in our DFT code, 4 runs (161 atoms): 596 to 662 s each on 16 vCPUs (AMD EPYC)."]}